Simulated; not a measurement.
{"formula": "YCo2Cu", "space_group": "R3m", "property": "plasma frequency and Fermi velocity", "method": {"name": "r²SCAN", "program": "The DFT code and BoltzTraP2 26.3.1", "known_error": "In our tests on 28 metals, its plasma frequencies missed the measured ones by 13% in the median and were mostly too high, most of all in the magnets Fe and FeSn, at 1.7 and 2.6 times the measured."}, "notes": ["BoltzTraP2 interpolated the bands from 819 irreducible k-points. The sums over the Fermi surface are at 300 K, without spin–orbit coupling. The plasma frequency is Drude's, unscreened. All electrons are taken to have one mean free path λ, which isn't calculated. Correlations that make electrons heavier are left out.", "These are the figures of the magnetic order that is given, and can change much with that order.", "The remaining notes are on the crystal's structure and ground state.", "r²SCAN puts the magnetic metals Cr, Fe and Co too low in energy beside many of their compounds, so one that has been made can seem unstable, most of all where that element is among its competing phases.", "r²SCAN can give a metal moments that are too large, or that the real one lacks, and can choose the wrong order."], "values": {"plasma_frequency_eV": 3.78, "rms_fermi_velocity_1e5_m_per_s": 4.31, "resistivity_times_mean_free_path_1e-16_ohm_m2": 16.3, "lowest_plasma_frequency_eV": 3.05, "highest_plasma_frequency_eV": 4.1, "resistivity_times_mean_free_path_along_best_axis_1e-16_ohm_m2": 14.0, "resistivity_times_mean_free_path_along_worst_axis_1e-16_ohm_m2": 24.2, "spin_polarisation_of_current_percent": 43}, "structure": {"cell": {"a": 3.98, "c": 14.388}, "sites": [["Y", "3a", 0, 0, 0], ["Co", "3a", 0, 0, 0.1969], ["Co", "3a", 0, 0, 0.5192], ["Cu", "3a", 0, 0, 0.7988]], "relaxed_in": "r²SCAN", "starting_structure": "a calculated one from the Alexandria database"}, "ground_state": {"method": "r²SCAN", "program": "dft", "energy_above_hull_meV_per_atom": 82, "magnetic_order": "ferromagnetic"}, "notes_on_the_results": {"notes": ["The plasma frequency is 4.10 eV in the ab plane and 3.05 along c, with a root mean square of 3.78.", "The resistivity times λ is 14.0 × 10⁻¹⁶ Ω m² in the ab plane and 24.2 along c, with a harmonic mean of 16.3.", "The mean plasma frequency is 3.20 eV for the majority spin and 2.02 eV for the minority spin, which add in squares. In these sums the two spins have 0.23 and 0.26 states per eV and atom, with root-mean-square velocities of 5.29 and 3.17 × 10⁵ m/s. With one relaxation time, the current's spin polarisation is 43%, in favour of the majority spin."]}, "run_times": {"this_property": ["r²SCAN single point with band energies, 5 runs (4 atoms, 4,000 k-points, spin-polarised): from 18 s (bands at 320 k-points) to 44 s (bands at 144 k-points) on 16 vCPUs, summing to 2.5 min.", "BoltzTraP2, band interpolation and Boltzmann transport, 3 runs (4 atoms, 6 bands): from 9 s (144 irreducible k-points) to 13 s (819 irreducible k-points) on 4 vCPUs (AMD EPYC), summing to 32 s.", "Together these used 42 vCPU-minutes."]}}